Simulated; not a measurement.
{"formula": "YSbTe", "space_group": "P4/nmm", "property": "Mössbauer parameters", "of": {"nucleus": "121Sb"}, "method": {"name": "r²SCAN+rVV10", "program": "dft", "known_error": "These runs use's own PAW data, which differ from the ground state's."}, "notes": ["The parameters are for atoms at rest. Velocities are for the γ ray of 37.13 keV. The coupling is eQVzz, for the ground level's tabulated quadrupole moment Q of −543 mb (Stone, IAEA, INDC(NDS)-0833, 2021).", "Spin–orbit coupling is left out, which can move the gradients at and beside Sb and Te. In our tests it moved some heavy elements' by next to nothing, and Bi's in Bi₂Se₃ by over half."], "values": {"sites": {"Sb": {"isomer_shift_mm_per_s": -1.08, "quadrupole_coupling_mm_per_s": 18.96, "Vzz_1e21_V_per_m2": -43.2, "asymmetry": 0, "Vzz_axis": "along c"}}}, "structure": {"origin_choice": 2, "cell": {"a": 4.249, "c": 9.282}, "sites": [["Y", "2c", 0.25, 0.25, 0.2767], ["Sb", "2a", 0.75, 0.25, 0], ["Te", "2c", 0.25, 0.25, 0.6234]], "relaxed_in": "r²SCAN+rVV10", "starting_structure": "a calculated one from the Alexandria database"}, "ground_state": {"method": "r²SCAN+rVV10", "program": "dft", "energy_above_hull_meV_per_atom": 0, "magnetic_order": "none"}, "notes_on_the_results": {"notes": ["By Löwdin's projections in the DFT code, Sb's valence shell holds 1.66 s and 3.44 p electrons, of which the p orbital along the axis of Vzz holds 1.45 electrons, and the two across it 1.00 each on average. These counts move charge from anions to cations, so they compare only between sites with like neighbours, and to about 0.03 electron. In our tests such counts followed large changes of a gradient, but not always those of about 10%. In a few test crystals an s electron was worth about −19 mm/s of shift, and a p electron +1.", "The isomer shift is against InSb, from the density at the nucleus by a straight line that is fitted to the measured shifts of 16 sites. How well it ranks similar crystals hasn't been tested."]}, "run_times": {"this_property": ["r²SCAN+rVV10 single point with electric field gradients (6 atoms, 2,352 k-points): 76 s on 4 vCPUs (Intel Xeon).", "r²SCAN+rVV10 single point with electric field gradients on a coarser k-mesh as a check (6 atoms, 1,152 k-points): 21 s on 4 vCPUs (Intel Xeon).", "r²SCAN+rVV10 single point (6 atoms, 216 k-points): 11 s on 4 vCPUs (AMD EPYC).", "Together these used 7.2 vCPU-minutes."]}}